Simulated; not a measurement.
{"formula": "Sr2ZnPtO6", "space_group": "R-3", "property": "electronic permittivity and Born charges", "method": {"name": "HSE06 perturbation theory, with the ions held, on the structure from r²SCAN, in its magnetic order", "program": "dft", "known_error": "In our tests of HSE06 on 15 magnetic insulators, beside four in which it gave no value or didn't finish, the electronic permittivity was typically 6% from the measured one, and no crystal's mean error was much over 10%, except in two compounds of Eu, whose values were 20 and 51% too high, but no tested crystal had a moment on a 4d or 5d metal."}, "notes": ["HSE06, or a U, can also open a gap in a crystal that is really a metal, and an insulator's response then doesn't apply to it.", "The indices and the reflectance, at normal incidence, hold well below the gap and above the vibrations, and the polarisability is by Clausius and Mossotti's relation. A single permittivity is a mean over directions, and the single index and the reflectance follow from the mean electronic permittivity. The principal indices are listed lowest first, and the birefringence is their spread.", "Tensors have x along a and y in the plane of a and b, and a Born tensor is that of the atom at its site's listed position, with a row for each direction of the field.", "The structure's stability wasn't tested in HSE06.", "The remaining notes are on the crystal's structure and ground state.", "Without a U, r²SCAN can turn an insulating oxide or halide with moments into a metal.", "The magnetic orders were compared without spin–orbit coupling, which is strong on Pt, and can change which is lowest.", "r²SCAN can give a metal moments that are too large, or that the real one lacks, and can choose the wrong order."], "caution": "Some of these results are doubtful; see the notes after them.", "values": {"electronic_permittivity": 11.1, "refractive_index": 3.34, "principal_refractive_indices": [3.269, 3.269, 3.466], "birefringence": 0.197, "reflectance_below_the_gap": 0.29, "electronic_polarisability_Å3_per_formula_unit": 22.9, "electronic_permittivity_tensor": [[10.7, 0, 0], [0, 10.7, 0], [0, 0, 12.0]], "born_charges_e": [{"site": "Sr", "mean": 2.53, "tensor": [[2.57, 0.23, 0], [-0.23, 2.57, 0], [0, 0, 2.44]]}, {"site": "Zn", "mean": 4.39, "tensor": [[4.42, -0.52, 0], [0.52, 4.42, 0], [0, 0, 4.33]]}, {"site": "Pt", "mean": 7.54, "tensor": [[8.29, 0.31, 0], [-0.31, 8.29, 0], [0, 0, 6.04]]}, {"site": "O", "mean": -2.83, "tensor": [[-2.8, -0.73, 0.97], [-0.65, -3.15, 0.97], [0.86, 1.08, -2.54]]}]}, "structure": {"cell": {"a": 5.643, "c": 13.498}, "sites": [["Sr", "6c", 0, 0, 0.2498], ["Zn", "3a", 0, 0, 0], ["Pt", "3b", 0, 0, 0.5], ["O", "18f", 0.0101, 0.4522, 0.2488]], "relaxed_in": "r²SCAN", "starting_structure": "a calculated one from the Open Quantum Materials Database"}, "ground_state": {"method": "r²SCAN", "program": "dft", "energy_above_hull_meV_per_atom": 34, "magnetic_order": "ferromagnetic"}, "notes_on_the_results": {"notes": ["The crystal has no gap in r²SCAN, and a separate run found one of 0.60 eV in HSE06. That gap is without spin–orbit coupling, which could narrow or close it.", "Where the gap without exact exchange is narrow or closed, as it is here, HSE06's electronic permittivity can be far off.", "The remaining notes are on the crystal's structure and ground state.", "By the formula's charges, its Pt has four 5d electrons, and in an octahedron spin–orbit coupling usually leaves such an ion with no moment (J = 0). So the real crystal may well have no moments on Pt, and no order of them. In our tests K₂OsBr₆ and Ba₂YIrO₆ kept their moments even with the coupling, though both are really non-magnetic (Warzanowski et al., doi:10.1103/PhysRevB.108.125120, 2023; and Hammerath et al., arXiv:1707.06027, 2017)."]}, "run_times": {"this_property": ["HSE06 single point (10 atoms, 4×4×4 k-mesh, spin-polarised): 21 s on 16 vCPUs (AMD EPYC).", "HSE06 DFPT permittivity and Born charges with their ground state (10 atoms, 4×4×4 k-mesh, further k-points of its own for the field's response, spin-polarised): 30 min on 16 vCPUs (Intel Xeon).", "Together these used 8.1 vCPU-hours."]}}